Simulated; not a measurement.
{"formula": "Rb3FeS3", "space_group": "P2_1/c", "property": "effective masses", "method": {"name": "r²SCAN+rVV10 without spin–orbit coupling or phonons, as the bare bands' conductivity masses, averaged over each edge's carriers at 300 K", "program": "The DFT code and BoltzTraP2 26.3.1", "known_error": "We have no test on magnets or on bands as narrow as its electrons' and holes', whose masses depend strongly on the functional, and whose real carriers often hop as small polarons."}, "notes": ["A carrier's mass is the harmonic mean over directions.", "The distance to the next band is the least at one k-point, among the states within 0.1 eV of the edge.", "The moments are held in their order, which a real crystal may have lost at 300 K. Another order, even of nearly the same energy, can halve or double a heavy mass.", "Values are capped at 50 mₑ. A heavier mass is only rough, and the interpolation's noise can make it far too light.", "The remaining notes are on the crystal's structure and ground state.", "Without a U, the gap in r²SCAN+rVV10 of a compound with moments on an open d shell can be several times too narrow.", "r²SCAN+rVV10 can choose the wrong magnetic order, or give one to a crystal that really has none."], "caution": "Some of these results are doubtful; see the notes after them.", "structure": {"cell": {"a": 7.924, "b": 12.754, "c": 10.262, "beta": 127.07}, "sites": [["Rb", "4e", 0.1121, 0.1349, 0.4853], ["Rb", "4e", 0.1441, 0.0758, 0.8886], ["Rb", "4e", 0.3725, 0.6874, 0.578], ["Fe", "4e", 0.4379, 0.0557, 0.3491], ["S", "4e", 0.1509, 0.1602, 0.196], ["S", "4e", 0.3603, 0.6096, 0.883], ["S", "4e", 0.3815, 0.5531, 0.2553]], "relaxed_in": "r²SCAN+rVV10", "starting_structure": "a calculated one from the Materials Project"}, "values": {"electron_mass_mₑ": 45, "electron_masses_by_direction_mₑ": {"along b": 36, "at 5° from c": 38, "at 5° from the normal to the bc plane": "over 50"}, "electron_density_of_states_mass_mₑ": 12, "effective_density_of_conduction_states_at_300_K_per_cm3": 9.8e+20, "distance_to_the_next_conduction_band_of_its_spin_eV": 0.0, "hole_mass_mₑ": 17, "hole_masses_by_direction_mₑ": {"at 18° from c": 14, "along b": 20, "at 18° from the normal to the bc plane": 20}, "hole_density_of_states_mass_mₑ": 10, "effective_density_of_valence_states_at_300_K_per_cm3": 8.1e+20, "distance_to_the_next_valence_band_of_its_spin_eV": 0.0}, "ground_state": {"method": "r²SCAN+rVV10", "program": "dft", "energy_above_hull_meV_per_atom": 0, "magnetic_order": "antiferromagnetic"}, "notes_on_the_results": {"notes": ["Electrons: 35.5 mₑ along b, 37.9 at 5° from c and 81 at 5° from the normal to the bc plane, with a harmonic mean of 44.8. Their density-of-states mass, with all bands and valleys, is 11.5 mₑ. At the edge's own wavevector, the next band of its spin lies 0.06 eV higher. Among the states within 0.1 eV of the edge, that vertical distance falls to zero.", "The gap of these bands, 1.65 eV, is well under HSE06's, 2.89, but HSE06 can overstate the gaps of such compounds, so either may be the nearer.", "The magnetic cell is twice as large as the crystal's primitive cell. That folds the bands, so the next band can be the same one, brought from another wavevector."]}, "run_times": {"this_property": ["r²SCAN+rVV10 single point with band energies, 8 runs (56 atoms, 36 k-points, spin-polarised): from 79 s (bands at 1 k-point) to 9.5 min (bands at 160 k-points) on 16 vCPUs (AMD EPYC), summing to 46 min.", "BoltzTraP2, band interpolation and Boltzmann transport (56 atoms, 64 bands, 100 irreducible k-points): 6 s on 4 vCPUs (AMD EPYC).", "Together these used 12 vCPU-hours."]}}